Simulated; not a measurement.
{"formula": "Sr2Pt6Ge3", "space_group": "P-62m", "property": "relaxed structure and formation energy", "method": {"name": "r²SCAN", "program": "our DFT code", "known_error": "On alloys and other crystals with few anions or none in our tests, it missed measured formation enthalpies by 0.05 eV per atom and volumes by 1.5% on average. Its competing phases and elements may have used any of our builds. Put on one zero, their energies agreed within 0.13 meV per atom in nine of ten, but about one magnetic run in fifty ended in another state."}, "notes": ["A learned potential took the relaxation's first steps, and DFT finished it. No distortion of lower symmetry was looked for, except any that an order of spins or orbitals brings, so the crystal may be unstable against one.", "The values with spin–orbit coupling rest on a further run, with no atom moved. All the others leave it out. In our tests on six compounds, our DFT code and VASP differed by 0.01 eV per atom on average in the coupling's effect on the formation energy.", "The hull is built from a list of measured and predicted phases of these elements, in the same method. Most of those were relaxed by a learned potential and then loosely by DFT, which in a few left the potential's cell as it was.", "In our tests the cohesive energies of 22 transition metals missed by 0.4 eV per atom on average, and a compound carries its elements' errors in proportion.", "The states at the Fermi level are averaged over about 0.1 eV.", "A label such as Pt1 counts that element's sites, in the structure's order.", "The formation energy is relative to fcc Sr (ferromagnetic in r²SCAN, unlike the real metal; the moments lower that metal by about 8 meV per Sr atom), fcc Pt and diamond Ge.", "Our list of phases has no other structure of this formula, so none was compared."], "structure": {"cell": {"a": 7.548, "c": 4.298}, "sites": [["Sr", "2c", "1/3", "2/3", 0], ["Pt", "3f", 0.2087, 0, 0], ["Pt", "3g", 0.6971, 0, 0.5], ["Ge", "3g", 0.3693, 0, 0.5]], "relaxed_in": "r²SCAN", "before_relaxation": {"source": "a calculated one from the Alexandria database", "space_group": "P-62m", "cell": {"a": 7.602, "c": 4.345}, "sites": [["Sr", "2c", "1/3", "2/3", 0], ["Pt", "3f", 0.2088, 0, 0], ["Pt", "3g", 0.6976, 0, 0.5], ["Ge", "3g", 0.3697, 0, 0.5]]}}, "values": {"formation_energy_eV_per_atom": -0.717, "energy_above_hull_meV_per_atom": 84, "cohesive_energy_eV_per_atom": 5.2, "band_gap_eV": 0.0, "states_at_fermi_level_per_eV_per_atom": 0.4, "unenhanced_sommerfeld_coefficient_mJ_per_K2_per_mol_of_atoms": 0.95, "density_g_per_cm3": 12.25, "volume_Å3_per_atom": 19.28, "magnetic_order": "none", "formation_energy_with_spin_orbit_eV_per_atom": -0.682, "band_gap_with_spin_orbit_eV": 0.0, "states_at_fermi_level_with_spin_orbit_per_eV_per_atom": 0.38, "dimensions_of_bonding": 3, "is_polar": false, "nearest_neighbours_Å": {"Pt–Ge": 2.47, "Sr–Pt": 3.1}, "neighbours": {"Sr": "9 Pt (3 at 3.10 and 6 at 3.40 Å) and 6 Ge at 3.22 Å", "Pt1": "2 Ge at 2.47 Å (121° apart), 6 Pt (2 at 2.73 and 4 at 2.95 Å) and 2 Sr at 3.10 Å", "Pt2": "3 Ge (1 at 2.47 and 2 at 2.57 Å), 4 Pt at 2.95 Å and 4 Sr at 3.40 Å", "Ge": "5 Pt (3 at 2.47 and 2 at 2.57 Å) and 4 Sr at 3.22 Å"}, "lowest_mixture_of_other_formulas": [{"formula": "SrPt3Ge", "space_group": "Cmcm", "share_of_atoms": 0.568, "formation_energy_eV_per_atom": -0.825, "structure_is_by_analogy": true}, {"formula": "SrPt2Ge2", "space_group": "P2_1/c", "share_of_atoms": 0.227, "formation_energy_eV_per_atom": -0.858, "structure_is_by_analogy": true}, {"formula": "SrPt5Ge3", "space_group": "Pnma", "share_of_atoms": 0.204, "formation_energy_eV_per_atom": -0.673, "structure_is_by_analogy": true}], "energy_above_that_mixture_meV_per_atom": 84}, "notes_on_the_results": {"notes": ["No lower state came from starting with parallel spins."]}, "run_times": {"relaxation_and_ground_state": ["The learned potential PET-MAD, first guess at the structure, which DFT may not use (11 atoms): 11 s on 4 vCPUs (AMD EPYC).", "Our DFT code, r²SCAN single point, 5 runs (11 atoms): from 19 s (200 k-points, light settings) to 33 s (588 k-points) on 4 vCPUs (Intel Xeon), summing to 2.1 min.", "Our DFT code, r²SCAN relaxation, 2 runs (11 atoms): 10 s (225 k-points, 5 steps) and 16 s (588 k-points, 4 steps) on 16 vCPUs (AMD EPYC).", "Our DFT code, r²SCAN single point with band energies (11 atoms, 243 k-points, bands at 116 k-points): 11 s on 16 vCPUs (AMD EPYC).", "Our DFT code, r²SCAN single point with density of states (11 atoms, 112 k-points, 896-point k-mesh for the density of states): 40 s on 4 vCPUs (Intel Xeon).", "Our DFT code, r²SCAN+SOC single point with density of states (11 atoms, 112 k-points, 896-point k-mesh for the density of states): 23 s on 16 vCPUs (AMD EPYC).", "Together these used 28 vCPU-minutes."]}}